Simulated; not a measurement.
{"formula": "Zr5Sn3P", "space_group": "P6_3/mcm", "property": "Bader charges", "method": {"name": "r²SCAN, with Bader's analysis of the density", "program": "our DFT code", "known_error": "In our tests on over 100 crystals, our DFT code's and VASP's mean charges of an element differed by 0.01 e in the median, and by about 0.3 e at most, in perchlorates, where our DFT code's match a calculation with all the electrons."}, "notes": ["Sites are numbered by element in the order of the structure's list, and are given only where an element's atoms differ by 0.05 e or more.", "A Bader charge is not an oxidation state: in a salt it's usually smaller, and in an alloy it also counts how the atoms share the space.", "Our own script averages the atoms' charges, and gives any maximum of the density on a bond between two like atoms of a non-metal or metalloid to those atoms.", "Electrons between the atoms, as in an electride, count as an atom's unless the density has a maximum there.", "The values leave out spin–orbit coupling."], "values": {"mean_charges_e": {"Zr": 1.25, "Sn": -1.55, "P": -1.62}, "charges_of_unlike_sites_e": {"Zr1": 1.04, "Zr2": 1.39}, "mean_basin_volumes_Å3": {"Zr": 16.4, "Sn": 29.4, "P": 20.7}}, "structure": {"cell": {"a": 8.602, "c": 5.95}, "sites": [["Zr", "4d", "1/3", "2/3", 0], ["Zr", "6g", 0.25, 0, 0.25], ["Sn", "6g", 0.6004, 0, 0.25], ["P", "2b", 0, 0, 0]], "relaxed_in": "r²SCAN", "starting_structure": "a calculated one from the Materials Project"}, "ground_state": {"method": "r²SCAN", "program": "our DFT code", "energy_above_hull_meV_per_atom": 0, "magnetic_order": "none"}, "run_times": {"this_property": ["Our DFT code, r²SCAN single point with Bader charges (18 atoms, 324 k-points): 14 s on 16 vCPUs (AMD EPYC)."]}}